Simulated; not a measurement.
{"formula": "SrAg2MgF6", "space_group": "P2_1/c", "property": "band gap", "method": {"name": "HSE06, without phonons or spin–orbit coupling, but for the values that name the coupling", "program": "dft", "known_error": "In our tests on ten ionic halides to which it gave 4 to 6 eV, HSE06 was 1.1 to 2.6 eV narrower than the measured band gap."}, "notes": ["Coordinates of k are in the reciprocal axes of the conventional cell."], "structure": {"cell": {"a": 5.778, "b": 5.971, "c": 10.028, "beta": 124.09}, "sites": [["Ag", "4e", 0.2703, 0.0556, 0.7509], ["Sr", "2a", 0, 0, 0], ["Mg", "2d", 0.5, 0, 0.5], ["F", "4e", 0.1578, 0.0559, 0.2779], ["F", "4e", 0.2839, 0.6774, 0.0599], ["F", "4e", 0.4027, 0.2238, 0.0712]], "relaxed_in": "r²SCAN", "starting_structure": "a calculated one from the Alexandria database"}, "values": {"band_gap_eV": 4.17, "gap_type": "indirect", "valence_top_at": "zone-boundary point k = (0.5, 0, 0)", "conduction_bottom_at": "Γ", "least_direct_gap_eV": 4.28, "least_direct_gap_at": "Γ", "band_gap_with_spin_orbit_eV": 4.09}, "ground_state": {"method": "r²SCAN", "program": "dft", "energy_above_hull_meV_per_atom": 65, "band_gap_eV": 2.68, "magnetic_order": "none"}, "notes_on_the_results": {"notes": ["The gap with spin–orbit coupling is HSE06's, less the 0.08 eV that the coupling takes from the gap in r²SCAN on this structure."]}, "run_times": {"this_property": ["HSE06 single point with band energies (20 atoms, 36 k-points, bands at 6 k-points): 31 s on 16 vCPUs (AMD EPYC).", "r²SCAN+SOC single point with band energies (20 atoms, 36 k-points, with a search for the band edges over many further k-points): 21 s on 16 vCPUs (AMD EPYC).", "Together these used 14 vCPU-minutes.", "Of these, the runs added for a study of the band edges with spin–orbit coupling (methods run: r²SCAN+SOC) used 5.6 vCPU-minutes.", "A calculation may also rest on runs that weren't added for it."]}}